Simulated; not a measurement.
{"formula": "Cu2GeS3", "space_group": "Cc", "property": "point defect", "of": {"defect": "S vacancy", "site": ["S", "4a", 0.384, 0.4155, 0.1243]}, "method": {"name": "DD-RSH-CAM supercell at one k-point, with the atoms held where r²SCAN left them after a search in PBEsol, and corrected for its size", "program": "VASP 6.6.1, with our DFT code for the band gap and the permittivities, and pydefect 0.10.1 for the correction", "known_error": "Seven anion vacancies' levels were 0.2 eV from measured ones on average."}, "notes": ["Those differ slightly, which adds to the error of any difference between the runs, and can by itself fail a check.", "The remaining notes are on the crystal's structure and ground state.", "r²SCAN puts Cu's and Ag's filled d levels too high, so such a compound's gap is typically 0.6 to 1.1 eV too narrow, and can close."], "caution": "Some of these results are doubtful; see the notes after them.", "values": {"host_band_gap_eV": 1.5, "stable_charges": [0], "further_charges_may_be_stable": true, "transition_levels": []}, "structure": {"cell": {"a": 6.423, "b": 11.211, "c": 6.443, "beta": 109.05}, "sites": [["Cu", "4a", 0, 0.0848, 0], ["Cu", "4a", 0.0043, 0.2521, 0.4993], ["Ge", "4a", 0.02, 0.4126, 0.0186], ["S", "4a", 0.3796, 0.0824, 0.1328], ["S", "4a", 0.3807, 0.2471, 0.6259], ["S", "4a", 0.384, 0.4155, 0.1243]], "relaxed_in": "r²SCAN", "starting_structure": "a calculated one from the Materials Project"}, "ground_state": {"method": "r²SCAN", "program": "our DFT code", "energy_above_hull_meV_per_atom": 9, "magnetic_order": "none"}, "notes_on_the_results": {"notes": ["Charges from +2 to 0 were calculated, in a supercell of 48 atoms whose images lie 9.8 Å apart. There, at one mean-value k-point, away from Γ, VASP relaxed eight defect structures with PBEsol, and then, with r²SCAN, the best at each charge that the defect held. A relaxation stops, often at its first step in the second functional, once it is predicted to gain under 4 meV more in the first or 8 meV in the second, and that gain is counted. One that runs out of steps may have up to 50 meV left. The size correction (after Kumagai and Oba) uses a static permittivity of 10.9 to 13.5 by axis, from our DFT code's perturbation theory with r²SCAN. That functional gives this crystal a direct gap of only 0.43 eV, so the permittivity is a rough one, from a coarse k-mesh that avoids the points of high symmetry. Of three sites it is on the one that is lowest at a charge of +2, by 0.04 and 0.12 eV in PBEsol. Its other charges were started only there, and on another site its levels may differ.", "VASP then ran DD-RSH-CAM on one of the defect's structures and on the perfect cell, with the atoms held. Those are the states that were stable in r²SCAN or might become so, and the hybrid hasn't tested any other charge. The valence-band top is the perfect cell's highest level, moved by r²SCAN's step from its k-point to the true top, and the gap of 1.5 eV is DD-RSH-CAM's by our DFT code. DD-RSH-CAM's share of exact exchange falls from 100% at short range to 9% at long range, which is the inverse of the crystal's electronic permittivity, and is half way between at 0.4 Å. In our tests DD-RSH-CAM gives Cu₂O its measured gap, but makes those of CuCl, CuBr and CuI 0.5 to 0.8 eV too wide.", "The defect seems to be neutral at every Fermi level, with no level found in the gap. No positive state was found to be stable in the gap. No negative state was found to be stable in the gap.", "Counting from the valence-band top, the study from r²SCAN's energies, in HSE06's gap of 1.2 eV, has no level in the gap.", "At a charge of 0, its nearest Ge (at first 2.21 Å away) moves about 0.45 Å inwards, and its 3 nearest Cu (at first 2.28 Å away) move about 0.5 Å outwards.", "No run was made at a negative charge, since the search stops where PBEsol shows no level of the defect's own for more electrons, so such a state isn't ruled out.", "The study in r²SCAN has these doubts, which the hybrid hasn't tested. A separate search, for the crystal's doping limits, found this defect lower, with a formation energy at the valence-band top of 3.28 eV at a charge of −2, though perhaps on another site. So a stable charge or a level may be missing or wrong here."]}, "run_times": {"this_property": ["Our DFT code, r²SCAN DFPT permittivity and Born charges with their ground state (12 atoms, 192 k-points, further k-points of its own for the field's response): 94 s on 16 vCPUs (AMD EPYC).", "Our DFT code, RPA@r²SCAN dielectric matrix at one q-point with its ground state (12 atoms, 3 k-points, 915 empty bands, 150 eV screening cutoff): 23 s on 16 vCPUs (AMD EPYC).", "Our DFT code, DD-RSH-CAM single point (12 atoms, 80 k-points): 1.7 min on 16 vCPUs (AMD EPYC).", "Our DFT code, DD-RSH-CAM's screened stand-in single point with band energies (12 atoms, 80 k-points, bands at 3 k-points): 3.8 min on 16 vCPUs (AMD EPYC).", "Our DFT code, r²SCAN single point (12 atoms, 36 k-points): 11 s on 4 vCPUs (AMD EPYC).", "Our DFT code, HSE06 single point with band energies (12 atoms, 80 k-points, bands at 3 k-points): 2.4 min on 16 vCPUs (AMD EPYC).", "Our DFT code, r²SCAN single point with band energies (12 atoms, 100 k-points, bands at 4 k-points): 19 s on 4 vCPUs (AMD EPYC).", "Our DFT code, r²SCAN DFPT permittivity and Born charges with their ground state (12 atoms, 36 k-points): 2.9 min on 16 vCPUs (AMD EPYC).", "Our DFT code, r²SCAN DFPT Γ-point phonons with their ground state (12 atoms, 36 k-points): 16 min on 16 vCPUs (AMD EPYC).", "pydefect, finite-size charge corrections, 5 runs: 2 to 3 s each on 4 vCPUs (AMD EPYC), summing to 11 s.", "Its runs, timed or not, include those on the perfect crystal, and the semilocal search for the defect's structures."]}}